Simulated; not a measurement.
{"formula": "GaUBr5", "space_group": "C2/c", "property": "refractive index and optical absorption", "method": {"name": "r²SCAN+U by independent particles, moved to HSE06's gap, without excitons, local fields, phonons or spin–orbit coupling", "program": "dft", "known_error": "We have no test on magnets, and in our tests on 54 other crystals with direct gaps over 1.2 eV, it missed the refractive index measured below the gap by 3% on average."}, "notes": ["In a magnet one shift for all transitions is crude, and those within an ion's own shell, which colour many such crystals, are missing. With uranium, spin–orbit coupling could lower the edge by anything from almost nothing to about 1.2 eV, and no value from this spectrum is corrected for that. If p, d or f levels of uranium form a band edge, spin–orbit coupling mixes them, which can brighten a weak or forbidden transition, though not one that parity forbids, and can shrink the spread between polarisations. r²SCAN+U misplaces the f levels of uranium, so the transitions from or to them are unreliable.", "Spin–orbit coupling, which is left out, splits a partly filled f shell, and may change the gap and this spectrum markedly.", "The onsets share the error of HSE06's gap. We have no test on such magnets, and in our tests on four magnetic dioxides of actinides HSE06 missed the measured gap by 0.3 eV on average.", "Coordinates of k are in the reciprocal axes of the conventional cell.", "The remaining notes are on the crystal's structure and ground state.", "The ground state's moments on uranium are the spins alone, without the orbital moments that spin–orbit coupling brings. The real moments on uranium, and their order, may be quite different, or they may vanish.", "In our tests on UO₂, CeO₂ and CeF₃, the gap in r²SCAN+U was about 1 to 3 eV too narrow (against the measured gaps in Chen and Kaltsoyannis, J. Phys. Chem. C 126, 11426, 2022; Lukens et al., Chemical Science, 2023; and Itoh et al., Journal of Luminescence, 2009).", "With spin–orbit coupling a gap in r²SCAN+U is usually too narrow, so it needn't be nearer the real one than the gap without.", "r²SCAN+U can choose the wrong magnetic order, or give one to a crystal that really has none."], "caution": "The crystal's structure or ground state is in some doubt; see the notes after the results.", "values": {"refractive_index_at_long_wavelengths": 1.94, "electronic_permittivity": 3.75, "refractive_index_at_589_nm": 2.03, "refractive_index_at_589_nm_by_polarisation": {"at 10° from c": 1.93, "along b": 2.04, "nearly perpendicular to the bc plane": 2.1}, "birefringence_at_long_wavelengths": 0.133, "birefringence_at_589_nm": 0.17, "abbe_number": null, "onset_of_direct_absorption_at_1_per_μm_eV": 2.75, "onset_above_band_gap_eV": 0.15, "onset_of_direct_absorption_at_10_per_μm_eV": 3.98, "direct_absorption_at_589_nm_per_μm": 0, "efficiency_of_an_ideal_solar_cell_0.5_μm_thick_by_direct_absorption_percent": 7.3}, "structure": {"cell": {"a": 12.398, "b": 8.853, "c": 10.871, "beta": 114.84}, "sites": [["Ga", "4e", 0, 0.4968, 0.25], ["U", "4a", 0, 0, 0], ["Br", "4e", 0, 0.1116, 0.25], ["Br", "8f", 0.0782, 0.2861, 0.9713], ["Br", "8f", 0.2288, 0.0936, 0.64]], "relaxed_in": "r²SCAN+U (U = 1 eV on uranium)", "starting_structure": "a calculated one from the Alexandria database"}, "ground_state": {"method": "r²SCAN+U", "program": "dft", "energy_above_hull_meV_per_atom": 148, "magnetic_order": "ferromagnetic", "kind_of_order_is_decided_in_this_method": false}, "notes_on_the_results": {"notes": ["Every transition is moved up by 1.06 eV, which makes the least direct gap 2.60 eV, as in HSE06. That is also its band gap.", "The transition across r²SCAN+U's least direct gap, at the zone-boundary point k = (1, 0, 0), is forbidden or nearly so: its Kane energy 2|p|²/m is under 0.01 eV. The first transition at that point whose mean Kane energy is 1 eV or more lies 1.90 eV higher.", "Some polarisation reaches 1 per μm at 2.71 eV, and at 2.96 eV all of them do, a spread of 0.24 eV. The first polarisation lies along b and the last at 17° from c, 90° apart. In between, the strongest absorption falls back to 1.8 per μm, at 2.91 eV.", "Up to 10 eV, the mean ε₂, smoothed by 0.1 eV, has peaks of 0.98 at 3.2 eV, 1.6 at 4.2 eV and 5.4 at 6.7 eV.", "The mean index rises by 0.0935 from 656 to 486 nm, for an Abbe number of 11.0, which doesn't count, since the crystal absorbs at or near those wavelengths.", "Sunlight (AM1.5G) offers 5.0 mA/cm² above the band gap of 2.60 eV, of which a film 500 nm thick on a mirror, with no reflection at its front, absorbs 3.5. With only the radiative loss of a perfect absorber with that gap, a film's efficiency would be 7.3%.", "The remaining notes are on the crystal's structure and ground state.", "The magnetic order is undecided, since the lowest states are too close to rank with confidence.", "The gap depends on the order: in r²SCAN+U and on the same k-points, another state, with opposed spins and no net moment, has a gap that is 0.06 eV wider."]}, "run_times": {"this_property": ["HSE06 single point with band energies (14 atoms, 16 k-points, bands at 3 k-points, spin-polarised): 35 min on 16 vCPUs (Intel Xeon).", "HSE06 single point with band energies (14 atoms, 16 k-points, bands at 3 k-points, spin-polarised): 15 min on 32 vCPUs (Intel Xeon).", "PBEsol+U single point, 2 runs (14 atoms, 9 k-points, spin-polarised): 18 s to 2.2 min each on 4 vCPUs (Intel Xeon).", "PBEsol+U search for the lowest filling of the orbitals (14 atoms, 9 k-points, spin-polarised, light settings): 2.9 min on 4 vCPUs (Intel Xeon).", "r²SCAN+U single point with independent-particle optics, 2 runs (14 atoms, 96 k-points, spin-polarised): 1.7 min (1 k-point for the optics, 54 empty bands) and 7.6 min (115 empty bands, k·p interpolation between the k-points) on 16 vCPUs (AMD EPYC).", "Together these used 20 vCPU-hours."]}}